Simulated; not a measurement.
{"formula": "Na4CdU3N8", "space_group": "R-3m", "property": "point defect", "of": {"defect": "Cd vacancy"}, "method": {"name": "HSE06 supercell at one k-point, with the atoms held where r²SCAN left them after a search in PBEsol, and corrected for its size", "program": "VASP 6.6.1, with our DFT code for the band gap and the permittivities, and pydefect 0.10.1 for the correction"}, "notes": ["Charges from +4 to −2 were calculated, in a supercell of 64 atoms whose images lie 9.7 Å apart. There, at one mean-value k-point, away from Γ, VASP relaxed 41 defect structures with PBEsol, and then, with r²SCAN, the best at each charge that the defect held. A relaxation stops, often at its first step in the second functional, once it is predicted to gain under 4 meV more in the first or 8 meV in the second, and that gain is counted. One that runs out of steps may have up to 50 meV left. The size correction (after Kumagai and Oba) uses a static permittivity of 9 to 30 by axis.", "Each charge's spin was chosen at a k-point that splits degenerate levels, and in PBEsol unless another came close there, so a higher one may be the true one. Only the nearest neighbours are listed, so longer bonds may be left out.", "The remaining notes are on the crystal's structure and ground state.", "One of its competing phases is an azide, and r²SCAN makes azides too stable beside N₂. So an azide can seem stable though the real one would release energy by giving off N₂.", "In our tests against measurement, r²SCAN bound U₂N₃ too strongly, by 0.12 to 0.15 eV per atom, though it had UN's formation energy right.", "With spin–orbit coupling a gap in r²SCAN is usually too narrow, so it needn't be nearer the real one than the gap without."], "caution": "Some of these results are doubtful; see the notes after them.", "values": {"host_band_gap_eV": 2.27, "stable_charges": [4, 3, 2, 1, -2], "further_charges_may_be_stable": true, "transition_levels": [{"charges": "+4/+3", "above_valence_band_eV": 0.29, "below_conduction_band_eV": 1.98}, {"charges": "+3/+2", "above_valence_band_eV": 0.62, "below_conduction_band_eV": 1.65}, {"charges": "+2/+1", "above_valence_band_eV": 0.63, "below_conduction_band_eV": 1.64}, {"charges": "+1/-2", "above_valence_band_eV": 0.82, "below_conduction_band_eV": 1.45}]}, "structure": {"cell": {"a": 6.901, "c": 16.82}, "sites": [["Na", "3a", 0, 0, 0], ["Na", "9e", 0.5, 0, 0], ["Cd", "3b", 0, 0, 0.5], ["U", "9d", 0.5, 0, 0.5], ["N", "6c", 0, 0, 0.23], ["N", "18h", 0.1482, 0.8518, 0.1037]], "relaxed_in": "r²SCAN", "starting_structure": "a calculated one from the Alexandria database"}, "ground_state": {"method": "r²SCAN", "program": "our DFT code", "energy_above_hull_meV_per_atom": 27, "magnetic_order": "none"}, "notes_on_the_results": {"notes": ["VASP then ran HSE06 on seven of the defect's structures and on the perfect cell, with the atoms held. Those are the states that were stable in r²SCAN or might become so, and the hybrid hasn't tested any other charge. The valence-band top is the perfect cell's highest level, moved by r²SCAN's step from its k-point to the true top, and the gap of 2.3 eV is HSE06's by our DFT code. These values leave out spin–orbit coupling, which narrows the ground state's gap by 0.21 eV.", "As the Fermi level rises through the gap, the defect's charge goes from +4 to +3, then +2, then +1, then −2. (+4/+3) lies 0.29 eV above the valence-band top and 1.98 eV below the conduction-band bottom. (+3/+2) lies 0.62 eV above the valence-band top and 1.65 eV below the conduction-band bottom. (+2/+1) lies 0.63 eV above the valence-band top and 1.64 eV below the conduction-band bottom. (+1/−2) lies 0.82 eV above the valence-band top and 1.45 eV below the conduction-band bottom. It takes more than one electron at once (negative U), and there the charge 0 lies 0.20 eV higher and −1 lies 0.14 eV higher.", "Counting from the valence-band top, the study from r²SCAN's energies, in the same gap, has (+4/+3) at 0.14 eV; (+3/+2) at 0.54 eV; (+2/−2) at 0.57 eV.", "At a charge of −2, its 6 nearest N (at first 2.45 Å away) move about 0.1 Å outwards. At a charge of +1, with one unpaired electron and 75% of the atoms' spin on two N and one U, one N atom nearby moves 1.6 Å, and then has 1 N at 1.29 Å. At a charge of +2, with two unpaired electrons and 64% of the atoms' spin on one U and one N, one N atom nearby moves 1.7 Å towards the site, and then has 1 N at 1.21 Å. At a charge of +3, with one unpaired electron and 81% of the atoms' spin on two U, one N atom nearby moves 1.9 Å, and then has 2 N at 1.32 Å. At a charge of +4, one N atom nearby moves 1.9 Å, and then has 2 N at 1.30 Å.", "At a charge of +3, HSE06 leaves a force of 1.1 eV/Å, net of any in the perfect cell, on an atom, so that state might gain up to some tenths of an eV by relaxing.", "At a charge of 0 or above, the vacancy's holes can bond the anions around it in many ways. So further starting structures brought those anions together, or moved one towards the empty site. The most promising new structures, if any, were also relaxed in r²SCAN, and count where it finds them clearly lower. A still lower one isn't ruled out. Much of the conduction-band bottom lies on U, whose 5f levels r²SCAN misplaces, so the defect's levels are less sure than usual. That near the valence-band top, and at so high a charge, (+4/+3) may not lie in the gap at all, given the error of the correction for the cell's size.", "The study in r²SCAN has these doubts, which the hybrid hasn't tested. With the Fermi level at the conduction-band bottom, Na on Cd's site and a distant vacancy of Na together cost 1.2 eV less, so there this vacancy may turn into such a pair. With the Fermi level at the valence-band top, U on Cd's site and a distant vacancy of U together cost 4.4 eV less, so there this vacancy may turn into such a pair.", "In r²SCAN another spin lay about as low at a charge of +2. The hybrid wasn't run with that spin, so such a charge may be more stable than it seems here.", "The charge +2 is stable by only 0.01 eV, which is within this method's error, so it may not be stable at all.", "The remaining notes are on the crystal's structure and ground state.", "At its size, the gap in r²SCAN is typically 20 to 40% too narrow, by our tests, and can be under half the real one."], "on_the_method": {"known_error": "This sort of defect wasn't checked systematically, but donors' levels deeper than 0.1 eV were 0.3 eV from measured ones on average, and anion vacancies' 0.5 eV."}}, "run_times": {"this_property": ["Our DFT code, r²SCAN single point (16 atoms, 50 k-points): 9 s on 4 vCPUs (Intel Xeon).", "Our DFT code, HSE06 single point (16 atoms, 4×4×4 k-mesh): 36 s on 16 vCPUs (Intel Xeon).", "Our DFT code, r²SCAN single point with band energies (16 atoms, 108 k-points, bands at 4 k-points): 18 s on 4 vCPUs (Intel Xeon).", "Our DFT code, r²SCAN DFPT Γ-point phonons, permittivity and Born charges with their ground state (16 atoms, 98 k-points, 256-point k-mesh for the field's response in a reduced basis): 19 min on 16 vCPUs (Intel Xeon).", "pydefect, finite-size charge corrections, 52 runs: 2 to 7 s each on 4 vCPUs, summing to 2.3 min.", "Its runs, timed or not, include those on the perfect crystal, and the semilocal search for the defect's structures."]}}